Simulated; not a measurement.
{"formula": "Pt6CuGa", "space_group": "P4/mmm", "property": "Bader charges", "method": {"name": "r²SCAN, with Bader's analysis of the density", "program": "our DFT code", "known_error": "In our tests on over 100 crystals, our DFT code's and VASP's mean charges of an element differed by 0.01 e in the median, and by about 0.3 e at most, in perchlorates, where our DFT code's match a calculation with all the electrons."}, "notes": ["Sites are numbered by element in the order of the structure's list, and are given only where an element's atoms differ by 0.05 e or more.", "A Bader charge is not an oxidation state: in a salt it's usually smaller, and in an alloy it also counts how the atoms share the space.", "Our own script averages the atoms' charges, and gives any maximum of the density on a bond between two like atoms of a non-metal or metalloid to those atoms.", "Electrons between the atoms, as in an electride, count as an atom's unless the density has a maximum there.", "The values leave out spin–orbit coupling."], "structure": {"cell": {"a": 3.893, "c": 7.752}, "sites": [["Pt", "1a", 0, 0, 0], ["Pt", "1b", 0, 0, 0.5], ["Pt", "4i", 0, 0.5, 0.2489], ["Cu", "1c", 0.5, 0.5, 0], ["Ga", "1d", 0.5, 0.5, 0.5]], "relaxed_in": "r²SCAN", "starting_structure": "a calculated one from the Alexandria database"}, "values": {"mean_charges_e": {"Pt": -0.26, "Cu": 0.5, "Ga": 1.04}, "charges_of_unlike_sites_e": {"Pt1": -0.18, "Pt2": -0.33, "Pt3": -0.26}, "mean_basin_volumes_Å3": {"Pt": 16.2, "Cu": 10.0, "Ga": 10.0}}, "ground_state": {"method": "r²SCAN", "program": "our DFT code", "energy_above_hull_meV_per_atom": 40, "magnetic_order": "none"}, "run_times": {"this_property": ["Our DFT code, r²SCAN single point with Bader charges (8 atoms, 810 k-points): 29 s on 4 vCPUs (AMD EPYC)."]}}